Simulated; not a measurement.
{"formula": "LaGaBi2", "space_group": "P2_1/m", "property": "band gap", "method": {"name": "HSE06, without phonons or spin–orbit coupling, but for the values that name the coupling", "program": "dft", "known_error": "In our tests HSE06 closed several narrow gaps, of up to 0.3 eV, and an optical one of 0.75 eV. A zero can also be false where the real crystal has a lower symmetry."}, "caution": "The crystal's structure or ground state is in some doubt; see the notes after the results.", "values": {"band_gap_eV": 0.0, "band_gap_with_spin_orbit_eV": 0.0}, "structure": {"cell": {"a": 6.64, "b": 5.308, "c": 6.725, "beta": 106.13}, "sites": [["La", "2e", 0.086, 0.25, 0.2802], ["Ga", "2e", 0.6801, 0.25, 0.8831], ["Bi", "2e", 0.2494, 0.25, 0.8431], ["Bi", "2e", 0.6181, 0.25, 0.4177]], "relaxed_in": "r²SCAN+rVV10", "starting_structure": "a calculated one from the Alexandria database"}, "ground_state": {"method": "r²SCAN+rVV10", "program": "dft", "energy_above_hull_meV_per_atom": 135, "band_gap_eV": 0.0, "band_gap_with_spin_orbit_eV": 0.0, "magnetic_order": "none"}, "notes_on_the_results": {"notes": ["When HSE06 is made self-consistent with spin–orbit coupling, there is still no gap.", "The remaining notes are on the crystal's structure and ground state.", "The crystal lies 135 meV per atom above another structure of this formula, a measured one (COD 4313218) in space group P6/mmm."]}, "run_times": {"this_property": ["HSE06 single point with band energies (8 atoms, 64 k-points, bands at 9 k-points): 43 s on 16 vCPUs (Intel Xeon).", "r²SCAN+SOC single point with band energies (8 atoms, 120 k-points, with a search for the band edges over many further k-points): 38 s on 16 vCPUs (Intel Xeon).", "HSE06+SOC single point with band energies (8 atoms, 64 k-points, bands at 5 k-points): 3.9 min on 32 vCPUs (Intel Xeon).", "r²SCAN single point (8 atoms, 48 k-points): 9 s on 4 vCPUs (Intel Xeon).", "r²SCAN single point (8 atoms, 384 k-points): 13 s on 16 vCPUs (Intel Xeon).", "r²SCAN single point with band energies (8 atoms, 192 k-points, bands at 274 k-points): 13 s on 16 vCPUs (Intel Xeon).", "Together these used 2.5 vCPU-hours."]}}